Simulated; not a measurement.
{"formula": "Sr3AsN", "space_group": "Pnma", "property": "surface energy and band edges", "of": {"face": "(0 0 1)", "termination": "2 Sr, with Sr at 1.04 Å beneath it as cut"}, "method": {"name": "r²SCAN+rVV10 on a slab", "program": "our DFT code"}, "notes": ["The cut breaks 8.2 Sr–As (3.18 to 3.50 Å) and 5.5 Sr–N (2.59 Å) bonds per nm², besides 2.7 Sr–As (3.98 Å) contacts, for the two new faces together.", "The slab is bare and stoichiometric. A learned potential (PET-OMat) chose its cut and starting positions, from which r²SCAN+rVV10 relaxed it.", "The remaining notes are on the crystal's structure and ground state.", "The gap in r²SCAN+rVV10 is typically 20 to 30% too narrow, by our tests."], "caution": "Some of these results are doubtful; see the notes after them.", "values": {"surface_energy_J_per_m2": null, "ionisation_energy_eV": null, "electron_affinity_eV": null}, "structure": {"cell": {"a": 7.204, "b": 10.139, "c": 7.126}, "sites": [["Sr", "4c", 0.0159, 0.25, 0.0636], ["Sr", "8d", 0.21, 0.0336, 0.7096], ["As", "4c", 0.4642, 0.25, 0.9929], ["N", "4a", 0, 0, 0]], "relaxed_in": "r²SCAN+rVV10", "starting_structure": "a calculated one from the Open Quantum Materials Database", "slab": {"atoms": 40, "thickness_A": 14.3, "surface_cell": {"a": 7.2, "b": 10.14, "gamma": 90.0}}}, "ground_state": {"method": "r²SCAN+rVV10", "program": "our DFT code", "energy_above_hull_meV_per_atom": 0, "magnetic_order": "none"}, "notes_on_the_results": {"notes": ["More than 3.5 Å below the face, neighbouring atoms move 0.6 Å against each other as the slab relaxes, so it may no longer be a piece of this crystal. So its figures are unreliable, and none is given as a value.", "The remaining notes are on the crystal's structure and ground state.", "An estimate puts this formula's other structure higher. It rests on a stored DFT result in VASP's r²SCAN+rVV10, shifted by a fit to the scale of our DFT code's r²SCAN+rVV10. Only the shift depends on a structure that a learned potential relaxed."], "on_the_method": {"known_error": "None applies, since it gives no value."}}, "run_times": {"this_property": ["The learned potential PET-OMat, first guess at the structure, which DFT may not use (20 atoms): 14 s on 4 vCPUs (AMD EPYC).", "The learned potential PET-OMat, screening and relaxations of candidate slabs, 4 runs (at most 128 atoms): from 88 s (1 face) to 8.2 min (12 faces) on 16 vCPUs (AMD EPYC), summing to 13 min.", "Our DFT code, r²SCAN+rVV10 relaxation in a fixed cell, 8 runs (cell with vacuum): from 46 s (60 atoms, 4 k-points, 6 steps) to 10 min (100 atoms, 12 k-points, 6 steps) on 16 vCPUs, summing to 22 min.", "Our DFT code, r²SCAN+rVV10 single point, 17 runs: from 6 s (20 atoms, 60 k-points) to 8.6 min (100 atoms, 24 k-points, cell with vacuum) on 16 vCPUs, summing to 30 min.", "Our DFT code, r²SCAN+rVV10 single point (20 atoms, 3×3×3 k-mesh): 15 s on 4 vCPUs (Intel Xeon).", "Our DFT code, r²SCAN+rVV10 single point with band energies, 3 runs (bands at 14 k-points, cell with vacuum): from 2.1 min (60 atoms, 12 k-points) to 10 min (100 atoms, 24 k-points) on 16 vCPUs (Intel Xeon), summing to 18 min.", "Our DFT code, r²SCAN+rVV10 single point with band energies, 2 runs (20 atoms, bands at 1 k-point): 14 s (18 k-points) and 22 s (32 k-points) on 4 vCPUs (Intel Xeon).", "Our DFT code, HSE06 single point (20 atoms, 32 k-points): 24 s on 32 vCPUs (AMD EPYC).", "Our DFT code, HSE06 single point, 3 runs (cell with vacuum): from 2.8 min (40 atoms, 6 k-points) to 8.6 min (60 atoms, 4 k-points) on 16 vCPUs (Intel Xeon), summing to 18 min.", "Together these used 27 vCPU-hours.", "These runs were for 5 cuts of its faces together."]}}